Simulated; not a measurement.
{"formula": "CuF2", "space_group": "P2_1/c", "property": "band gap and magnetic moments under pressure", "method": {"name": "r²SCAN, from cells of slightly less and more volume with the shape and atoms relaxed, at 0 K", "program": "dft", "known_error": "In our tests of r²SCAN on nine mostly stiff crystals without moments, the gap's dE/d ln V was on average 1.0 eV from the measured one and its dE/dP 7 meV per GPa, though a soft crystal's error per GPa can be many times that, and those tests say nothing of a magnet's slopes."}, "notes": ["The remaining notes are on the crystal's structure and ground state.", "r²SCAN can choose the wrong magnetic order, or give one to a crystal that really has none."], "caution": "The crystal's structure or ground state is in some doubt; see the notes after the results.", "values": {"gap_slope_with_pressure_meV_per_GPa": -35.4, "gap_slope_with_log_volume_eV": 2.84, "least_direct_gap_slope_with_log_volume_eV": 2.48, "log_moment_slope_with_log_volume": 0.05, "hydrostatic_bulk_modulus_GPa": 80.3}, "structure": {"cell": {"a": 3.331, "b": 4.528, "c": 5.303, "beta": 120.58}, "sites": [["Cu", "2a", 0, 0, 0], ["F", "4e", 0.2483, 0.1993, 0.7904]], "relaxed_in": "r²SCAN", "starting_structure": "a measured one from the Crystallography Open Database"}, "ground_state": {"method": "r²SCAN", "program": "dft", "energy_above_hull_meV_per_atom": 0, "band_gap_eV": 1.37, "magnetic_order": "antiferromagnetic"}, "notes_on_the_results": {"notes": ["With 2% less and more volume (steps of 0.02 in ln V), and the shape and atoms relaxed, in the same magnetic order, the pressure changes by +1.73 and −1.48 GPa, which is a bulk modulus of 80.3 GPa. Each 1% of volume changes a by 0.41%, b by 0.26% and c by 0.14%, and the angles too.", "The r²SCAN gap changes by −57 meV when squeezed and by +57 meV when stretched, so dE/d ln V is 2.84 eV and dE/dP is −35.4 meV per GPa.", "The least direct gap changes by −49 meV when squeezed and by +50 meV when stretched, so its dE/d ln V is 2.48 eV and its dE/dP is −30.9 meV per GPa.", "The integral of the spin density's size, which is 0.31 μB per atom, changes by −0.12% when squeezed and by +0.09% when stretched, so d ln m/d ln V is 0.05.", "The remaining notes are on the crystal's structure and ground state.", "Only estimates put some other structures of this formula higher, so one may still be lower. They rest partly on a stored DFT result in the DFT code's r²SCAN, and partly on a structure that a learned potential relaxed, and DFT didn't.", "Without a U, the gap in r²SCAN of a compound with moments on an open d shell can be several times too narrow."]}, "run_times": {"this_property": ["r²SCAN relaxation in a fixed cell, 9 runs (12 atoms, 294 k-points, spin-polarised): from 10 s (1 step) to 16 s (3 steps) on 16 vCPUs (AMD EPYC), summing to 2.0 min.", "r²SCAN single point with band energies, 3 runs (12 atoms, 294 k-points, bands at 87 k-points, spin-polarised): 10 to 11 s each on 16 vCPUs (AMD EPYC), summing to 32 s.", "Together these used 41 vCPU-minutes."]}}